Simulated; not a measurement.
{"formula": "NaRa4CuO4(CO3)2", "space_group": "I-42m", "property": "spin–orbit splittings at the band edges", "method": {"name": "r²SCAN with spin–orbit coupling", "program": "dft", "known_error": "In our tests on 11 semiconductors with no atom heavier than tellurium, r²SCAN's split-off energies were typically 5% under the measured ones (in Carrier and Wei, arXiv:cond-mat/0403409), while its gaps are usually too narrow, and its spin splittings have had only one test against measurement (Sakano et al., arXiv:1205.3005)."}, "notes": ["The bands, and so the gap, were made self-consistent with spin–orbit coupling, with no atom moved.", "Coordinates of k are in the reciprocal axes of the conventional cell.", "The remaining notes are on the crystal's structure and ground state.", "Nearly all the compounds of Ra from which the hull is built are copies of like elements' compounds, so a missing competing phase is likelier than usual.", "In our tests on oxides and fluorides of Cu or Ag that is beyond divalent, the gap in r²SCAN was typically 45 to 65% narrower than HSE06's, which may itself be too wide."], "structure": {"cell": {"a": 5.943, "c": 15.809}, "sites": [["Na", "2a", 0, 0, 0], ["Ra", "8h", 0, 0.5, 0.1186], ["Cu", "2b", 0, 0, 0.5], ["C", "4e", 0, 0, 0.2286], ["O", "4e", 0, 0, 0.1462], ["O", "8i", 0.134, 0.134, 0.2676], ["O", "8i", 0.2202, 0.2202, 0.5015]], "relaxed_in": "r²SCAN", "starting_structure": "a guess, made by putting other elements into another crystal's structure, with its cell estimated from like compounds, by learned potentials and a fit to DFT's volumes"}, "values": {"r²SCAN_gap_without_the_coupling_eV": 1.44, "r²SCAN_gap_with_the_coupling_eV": 1.44, "valence_top_at": "zone-boundary point k = (0, 0, 1)", "conduction_bottom_at": "zone-boundary point k = (0.5, 0.5, 0.5)", "valence_spin_splitting_meV": 0, "valence_spin_splitting_coefficient_α_eV_Å": "under 0.05", "conduction_spin_splitting_meV": 0}, "ground_state": {"method": "r²SCAN", "program": "dft", "energy_above_hull_meV_per_atom": 0, "magnetic_order": "none"}, "notes_on_the_results": {"notes": ["Without the coupling, neither edge is a threefold level that lies clear of the other bands, so no split-off energy is given.", "Spins at the valence edge: the band's two branches lie within 1 meV of each other. Near the zone-boundary point k = (0, 0, 1) they have no splitting that is linear in k, or one with a coefficient under 0.05 eV Å. The fit gives about 0.006, which is too small to be resolved here.", "Spins at the conduction edge: the band's two branches lie within 1 meV of each other. The edge is a valley away from the k-points at which time reversal makes them meet, so it has no linear coefficient."]}, "run_times": {"this_property": ["r²SCAN+SOC single point with band energies (18 atoms, 32 k-points, with a search for the band edges over many further k-points): 5.8 min on 16 vCPUs (Intel Xeon)."]}}